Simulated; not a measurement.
{"formula": "NaRhSi2O6", "space_group": "C2/c", "property": "refractive index and optical absorption", "method": {"name": "r²SCAN by independent particles, moved to HSE06's gap, without excitons, local fields, phonons or spin–orbit coupling", "program": "dft", "known_error": "In our tests on 54 crystals with direct gaps over 1.2 eV, it missed the refractive index measured below the gap by 3% on average, while Abbe numbers were about a quarter too high, and absorption near the edge was often only half the measured."}, "notes": ["If this gap lies between the filled and the empty d levels of Rh, excitations within that shell can absorb light far below it.", "The onsets share the error of HSE06's gap. In our tests on 13 compounds of Ru, Rh or Os without moments, to which it gave under 2.3 eV, HSE06's gap was always wider than the measured one, by 0.35 eV on average.", "Coordinates of k are in the reciprocal axes of the conventional cell.", "The remaining notes are on the crystal's structure and ground state.", "In our tests on compounds of Rh, Ir, Pd, Pt or Au with oxygen or a halogen, the gap in r²SCAN was typically 30 to 50% narrower than HSE06's, which may itself be too wide."], "structure": {"cell": {"a": 9.668, "b": 8.785, "c": 5.313, "beta": 107.99}, "sites": [["Na", "4e", 0, 0.2027, 0.25], ["Rh", "4e", 0, 0.59, 0.25], ["Si", "8f", 0.2046, 0.0906, 0.7612], ["O", "8f", 0.1166, 0.417, 0.1438], ["O", "8f", 0.1398, 0.2565, 0.6814], ["O", "8f", 0.1467, 0.0134, 0.9904]], "relaxed_in": "r²SCAN", "starting_structure": "a calculated one from the Open Quantum Materials Database"}, "values": {"refractive_index_at_long_wavelengths": 1.85, "electronic_permittivity": 3.41, "refractive_index_at_589_nm": 1.89, "refractive_index_at_589_nm_by_polarisation": {"at 10° from c": 1.88, "along b": 1.89, "nearly perpendicular to the bc plane": 1.89}, "birefringence_at_long_wavelengths": 0.012, "birefringence_at_589_nm": 0.015, "abbe_number": 30, "onset_of_direct_absorption_at_1_per_μm_eV": 3.87, "onset_above_band_gap_eV": 0.06, "onset_of_direct_absorption_at_10_per_μm_eV": 4.39, "direct_absorption_at_589_nm_per_μm": 0, "efficiency_of_an_ideal_solar_cell_0.5_μm_thick_by_direct_absorption_percent": 0.1}, "ground_state": {"method": "r²SCAN", "program": "dft", "energy_above_hull_meV_per_atom": 11, "magnetic_order": "none"}, "notes_on_the_results": {"notes": ["Every transition is moved up by 1.70 eV, which makes the least direct gap 3.81 eV, as in HSE06. That is also its band gap, to within 0.02 eV.", "The transition across r²SCAN's least direct gap, at a point near k = (0.02, 0.01, −0.39), is forbidden or nearly so: its Kane energy 2|p|²/m is under 0.01 eV. No transition at that point up to 3.0 eV higher has a mean Kane energy of 1 eV.", "Some polarisation reaches 1 per μm at 3.84 eV, and at 3.98 eV all of them do, a spread of 0.14 eV. The first polarisation lies at 7° from a and the last along b, 90° apart.", "Up to 11 eV, the mean ε₂, smoothed by 0.1 eV, has peaks of 1.5 at 4.7 eV and 3.2 at 7.9 eV."]}, "run_times": {"this_property": ["HSE06 single point with band energies (20 atoms, 45 k-points, bands at 7 k-points): 26 s on 16 vCPUs (Intel Xeon).", "r²SCAN single point with independent-particle optics (20 atoms, 90 k-points, 131 bands, k·p interpolation between the k-points): 83 s on 4 vCPUs (Intel Xeon).", "r²SCAN single point with independent-particle optics (20 atoms, 90 k-points, 1 k-point for the optics, 37 empty bands): 30 s on 4 vCPUs (Intel Xeon).", "Together these used 14 vCPU-minutes."]}}